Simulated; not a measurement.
{"formula": "Ru5IrGa6", "space_group": "Immm", "property": "optical response and colour of a metal", "method": {"name": "r²SCAN", "program": "dft", "known_error": "In our tests on 21 metals, its reflectance near 633 nm missed the measured one by 4 percentage points in the median, but by 19 to 28 in copper, TiN and AuAl₂, and in an earlier test by 38 in VN."}, "notes": ["The spectrum is that of independent particles, without local fields or spin–orbit coupling. The free electrons' damping isn't calculated, but taken as 0.1 eV. The transitions between bands are smeared by 0.1 eV, and their lifetimes, which would smooth peaks and dips, are left out.", "A reflectance is a flat surface's at normal incidence, and the colour is that of its mirror reflection in daylight. They and ε are means over polarisations. The film is free-standing and has that mean ε, and the sunlight is AM1.5G. The sphere is far smaller than the wavelength, and a value for a range is a mean over photon energy. The dip is the lowest clear local minimum from 390 to 750 nm, and its place is only rough.", "The lowest plasmon is taken as the first energy at which ε₁ rises through zero with an ε₂ under 2, or under 5 if that zero is sharp. The strongest peak of energy loss can lie far higher. Over 8 eV ε₁ often grazes zero, so the plasmon can be many eV wide, and another zero could have counted. Its energy hasn't been tested against measurement."], "structure": {"cell": {"a": 4.245, "b": 6, "c": 12.735}, "sites": [["Ru", "2a", 0, 0, 0], ["Ru", "4i", 0, 0, 0.3353], ["Ru", "4j", 0.5, 0, 0.1674], ["Ir", "2d", 0.5, 0, 0.5], ["Ga", "4h", 0, 0.2539, 0.5], ["Ga", "8l", 0, 0.248, 0.1678]], "relaxed_in": "r²SCAN", "starting_structure": "a calculated one from the Alexandria database"}, "values": {"unscreened_plasma_energy_of_free_electrons_eV": 6.47, "least_unscreened_plasma_energy_over_polarisations_eV": 6.16, "polarisation_of_plasmon_and_onset": "none, as they are those of the mean ε", "lowest_plasmon_eV": 19.74, "interband_onset_eV": null, "reflectance_percent": {"450 nm": 44, "550 nm": 34, "633 nm": 25, "650 nm": 27}, "permittivity_at_633_nm": {"ε1": 2.1, "ε2": 5.2}, "dip_in_reflectance": {"wavelength_nm": 630, "reflectance_percent": 25}, "interband_ε2": {"0.5 eV": 33, "0.75 eV": 11, "1 eV": 5.3, "1.25 eV": 2.9, "1.5 eV": 2.5, "2 eV": 5.0, "3 eV": 11, "5 eV": 6.0}, "colour_CIELAB": {"L*": 65, "a*": -6, "b*": -12, "C*": 13}, "sunlight_absorbed_by_an_opaque_piece_percent": 38, "daylight_through_a_10_nm_film_percent": 44, "width_of_hyperbolic_range_eV": 0.0, "absorption_of_a_small_sphere_in_water_um2_per_um3": {"400 to 700 nm": 18, "700 to 1350 nm": 11}, "mean_interband_ε2_from_800_to_2500_nm": 8.1}, "ground_state": {"method": "r²SCAN", "program": "dft", "energy_above_hull_meV_per_atom": 5, "magnetic_order": "none"}, "notes_on_the_results": {"notes": ["The free electrons' plasma energy is 6.47 eV (6.7 along a, 6.6 along b and 6.2 along c). The mean ε₁ first rises through zero at 1.86 eV, but with an ε₂ of 4.6 that is too damped to count as a plasmon. With such a loss a zero counts only if its width is under a fifth of its energy, and this one's width is 0.38 eV. The lowest zero that is sharp, or has little loss, is the plasmon at 19.74 eV. By axis, the lowest plasmons are: 1.86 eV along a, none under 8 eV (a zero at 1.87 eV is too damped) along b and 1.86 eV along c.", "Up to 8 eV, the mean ε₂ of the transitions between bands has local peaks of 14 at 2.6 eV and 14 at 3.8 eV. It is already over 1 at 0.3 eV, the lowest energy that is looked at, so no onset is given. A clear window, in which it stays under 1 just above the plasmon, is looked for only where the plasmon lies under 5 eV.", "Between 0.5 and 5 eV, a small sphere of it in water absorbs with its most prominent peak at 1.73 eV, where its cross-section for each volume is 45 μm² per μm³ and ε is −3.5 + 4.0i. By 5 eV that cross-section has risen further, to 66. The sphere's plasmon needs ε₁ near −3.5 and a small ε₂."]}, "run_times": {"this_property": ["r²SCAN single point with independent-particle optics (12 atoms, 432 k-points, 171 bands, k·p interpolation between the k-points): 4.2 min on 4 vCPUs (AMD EPYC)."]}}